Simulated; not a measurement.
{"formula": "LaCrGeO5", "space_group": "Pbam", "property": "Bader charges", "method": {"name": "r²SCAN+U (U = 1 eV on Cr), with Bader's analysis of the density", "program": "our DFT code", "known_error": "In our tests on over 100 crystals, our DFT code's and VASP's mean charges of an element differed by 0.01 e in the median, and by about 0.3 e at most, in perchlorates, where our DFT code's match a calculation with all the electrons."}, "notes": ["A Bader charge is not an oxidation state: in a salt it's usually smaller, and in an alloy it also counts how the atoms share the space.", "Our own script averages the atoms' charges, and gives any maximum of the density on a bond between two like atoms of a non-metal or metalloid to those atoms.", "The remaining notes are on the crystal's structure and ground state.", "In our tests on oxides, the gap in r²SCAN with a U missed measured ones by 0.5 eV on average, and was about as often too wide as too narrow.", "r²SCAN+U can choose the wrong magnetic order, or give one to a crystal that really has none."], "caution": "The crystal's structure or ground state is in some doubt; see the notes after the results.", "values": {"mean_charges_e": {"La": 2.21, "Cr": 1.87, "Ge": 2.48, "O": -1.31}, "mean_basin_volumes_Å3": {"La": 17.4, "Cr": 7.6, "Ge": 7.3, "O": 12.7}}, "structure": {"cell": {"a": 7.658, "b": 8.616, "c": 5.8}, "sites": [["La", "4g", 0.1476, 0.3249, 0], ["Cr", "4e", 0, 0, 0.2591], ["Ge", "4h", 0.1132, 0.6412, 0.5], ["O", "4f", 0, 0.5, 0.2949], ["O", "4g", 0.1573, 0.0499, 0], ["O", "4h", 0.168, 0.0729, 0.5], ["O", "8i", 0.0987, 0.7826, 0.2635]], "relaxed_in": "r²SCAN+U (U = 1 eV on Cr)", "starting_structure": "a guess, made by putting other elements into another crystal's structure, and relaxing or resizing it with learned potentials"}, "ground_state": {"method": "r²SCAN+U", "program": "our DFT code", "energy_above_hull_meV_per_atom": 0, "magnetic_order": "antiferromagnetic"}, "notes_on_the_results": {"notes": ["The remaining notes are on the crystal's structure and ground state.", "In rougher runs, whose k-points may differ, another magnetic order lies only 2.0 meV per Cr above the one that is given, and has a gap in r²SCAN+U that is about 0.4 eV wider."]}, "run_times": {"this_property": ["Our DFT code, r²SCAN+U single point with Bader charges (64 atoms, 64 k-points, spin-polarised): 2.0 min on 16 vCPUs (AMD EPYC)."]}}